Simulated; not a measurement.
{"formula": "CsFe2Se3", "space_group": "Cmcm", "property": "infrared spectrum", "method": {"name": "r²SCAN+rVV10, from the harmonic vibrations at Γ and the Born charges, with those charges from Berry phases, and with the electronic permittivity in HSE06", "program": "dft", "known_error": "In our tests of r²SCAN on 200 measured infrared and Raman lines of 41 crystals, half of the frequencies were within 1.6% and nine in ten within 7%, soft ones worst, but no intensity was compared with a measurement; none of those tests was on a magnet."}, "notes": ["In our tests HSE06's electronic permittivity was 5% below the measured one in MnO, and 7 to 25% below PBEsol+U's in four oxides.", "By symmetry, the optical modes are 5Ag + 6B1g + 3B2g + 4B3g, seen in Raman spectra alone; 4B1u + 5B2u + 4B3u, seen in infrared spectra alone; and 2Au, seen in neither.", "Only a few kinds of bond are examined in naming a mode's motion, so it may also stretch others.", "The magnetic order has less symmetry than the atoms, and the modes are averaged over its domains, so any splitting that it causes is left out.", "The lines are at their harmonic, transverse frequencies. Stability away from Γ wasn't calculated. Intensities are areas, averaged over directions and for a mole of the formula as it's written. A relative one has the largest as 100, and is null where symmetry forbids the line. Brackets give the direction of the field that is absorbed. Only the main shares of the kinetic energy are given.", "The remaining notes are on the crystal's structure and ground state.", "Without a U, the gap in r²SCAN+rVV10 of a compound with moments on an open d shell can be several times too narrow.", "r²SCAN+rVV10 can choose the wrong magnetic order, or give one to a crystal that really has none."], "structure": {"cell": {"a": 9.711, "b": 11.84, "c": 5.733}, "sites": [["Cs", "4c", 0, 0.1626, 0.25], ["Fe", "8e", 0.3615, 0, 0], ["Se", "4c", 0, 0.6225, 0.25], ["Se", "8g", 0.2295, 0.8874, 0.25]], "relaxed_in": "r²SCAN+rVV10", "starting_structure": "a calculated one from the Materials Project"}, "values": {"infrared_active_lines": 13, "strongest_line_cm-1": 249, "its_intensity_km_per_mol": 330, "total_intensity_km_per_mol": 561, "highest_polar_longitudinal_frequency_cm-1": 313, "lines": [{"frequency_cm-1": 31, "symmetry": "B1g", "relative_intensity": null, "raman_active": true, "kinetic_energy": "Se 64%, Cs 23%"}, {"frequency_cm-1": 48, "symmetry": "Ag", "relative_intensity": null, "raman_active": true, "kinetic_energy": "Cs 84%"}, {"frequency_cm-1": 57, "symmetry": "B2u (∥ b)", "relative_intensity": 5, "raman_active": false, "kinetic_energy": "Cs 57%, Se 29%"}, {"frequency_cm-1": 58, "symmetry": "B3g", "relative_intensity": null, "raman_active": true, "kinetic_energy": "Cs 99%"}, {"frequency_cm-1": 64, "symmetry": "B3u (∥ a)", "relative_intensity": 7, "raman_active": false, "kinetic_energy": "Cs 61%, Se 25%"}, {"frequency_cm-1": 64, "symmetry": "B1g", "relative_intensity": null, "raman_active": true, "kinetic_energy": "Cs 76%, Se 22%"}, {"frequency_cm-1": 67, "symmetry": "B1u (∥ c)", "relative_intensity": 4, "raman_active": false, "kinetic_energy": "Cs 68%, Se 19%"}, {"frequency_cm-1": 72, "symmetry": "B2u (∥ b)", "relative_intensity": 1, "raman_active": false, "kinetic_energy": "Se 84%, Cs 15%"}, {"frequency_cm-1": 74, "symmetry": "B2g", "relative_intensity": null, "raman_active": true, "kinetic_energy": "Se 73%, Fe 27%"}, {"frequency_cm-1": 87, "symmetry": "B1u (∥ c)", "relative_intensity": 0, "raman_active": false, "kinetic_energy": "Se 57%, Fe 39%"}, {"frequency_cm-1": 88, "symmetry": "Ag", "relative_intensity": null, "raman_active": true, "kinetic_energy": "Se 82%, Cs 16%"}, {"frequency_cm-1": 91, "symmetry": "B3u (∥ a)", "relative_intensity": 1, "raman_active": false, "kinetic_energy": "Se 87%"}, {"frequency_cm-1": 93, "symmetry": "B1g", "relative_intensity": null, "raman_active": true, "kinetic_energy": "Se 81%, Fe 19%"}, {"frequency_cm-1": 107, "symmetry": "Ag", "relative_intensity": null, "raman_active": true, "kinetic_energy": "Se 71%, Fe 29%"}, {"frequency_cm-1": 110, "symmetry": "B3g", "relative_intensity": null, "raman_active": true, "kinetic_energy": "Se 72%, Fe 27%"}, {"frequency_cm-1": 117, "symmetry": "Au", "relative_intensity": null, "raman_active": false, "kinetic_energy": "Se 63%, Fe 37%"}, {"frequency_cm-1": 136, "symmetry": "B1g", "relative_intensity": null, "raman_active": true, "kinetic_energy": "Se 77%, Fe 23%"}, {"frequency_cm-1": 141, "symmetry": "B2u (∥ b)", "relative_intensity": 0, "raman_active": false, "kinetic_energy": "Se 72%, Fe 28%"}, {"frequency_cm-1": 176, "symmetry": "B3g", "relative_intensity": null, "raman_active": true, "kinetic_energy": "Se 99%"}, {"frequency_cm-1": 178, "symmetry": "B3u (∥ a)", "relative_intensity": 4, "raman_active": false, "kinetic_energy": "Se 95%"}, {"frequency_cm-1": 197, "symmetry": "B2g", "relative_intensity": null, "raman_active": true, "kinetic_energy": "Fe 100%", "motion": "stretches Fe–Se"}, {"frequency_cm-1": 198, "symmetry": "Ag", "relative_intensity": null, "raman_active": true, "kinetic_energy": "Se 98%", "motion": "stretches Fe–Se"}, {"frequency_cm-1": 222, "symmetry": "Au", "relative_intensity": null, "raman_active": false, "kinetic_energy": "Fe 63%, Se 37%", "motion": "stretches Fe–Se"}, {"frequency_cm-1": 225, "symmetry": "B1u (∥ c)", "relative_intensity": 7, "raman_active": false, "kinetic_energy": "Fe 56%, Se 44%", "motion": "stretches Fe–Se"}, {"frequency_cm-1": 248, "symmetry": "B3g", "relative_intensity": null, "raman_active": true, "kinetic_energy": "Fe 72%, Se 28%", "motion": "stretches Fe–Se"}, {"frequency_cm-1": 249, "symmetry": "B1u (∥ c)", "relative_intensity": 100, "raman_active": false, "kinetic_energy": "Fe 69%, Se 31%", "motion": "stretches Fe–Se"}, {"frequency_cm-1": 251, "symmetry": "B1g", "relative_intensity": null, "raman_active": true, "kinetic_energy": "Fe 72%, Se 28%", "motion": "stretches Fe–Se"}, {"frequency_cm-1": 260, "symmetry": "B2g", "relative_intensity": null, "raman_active": true, "kinetic_energy": "Fe 73%, Se 27%", "motion": "stretches Fe–Se"}, {"frequency_cm-1": 269, "symmetry": "B3u (∥ a)", "relative_intensity": 22, "raman_active": false, "kinetic_energy": "Fe 56%, Se 44%", "motion": "stretches Fe–Se"}, {"frequency_cm-1": 276, "symmetry": "B2u (∥ b)", "relative_intensity": 2, "raman_active": false, "kinetic_energy": "Fe 66%, Se 34%", "motion": "stretches Fe–Se"}, {"frequency_cm-1": 295, "symmetry": "Ag", "relative_intensity": null, "raman_active": true, "kinetic_energy": "Fe 65%, Se 35%", "motion": "stretches Fe–Se"}, {"frequency_cm-1": 307, "symmetry": "B2u (∥ b)", "relative_intensity": 16, "raman_active": false, "kinetic_energy": "Fe 69%, Se 31%", "motion": "stretches Fe–Se"}, {"frequency_cm-1": 313, "symmetry": "B1g", "relative_intensity": null, "raman_active": true, "kinetic_energy": "Fe 70%, Se 30%", "motion": "stretches Fe–Se"}]}, "ground_state": {"method": "r²SCAN+rVV10", "program": "dft", "energy_above_hull_meV_per_atom": 0, "magnetic_order": "antiferromagnetic"}, "notes_on_the_results": {"notes": ["The Born charges, as means over directions and each element's atoms, are 1.46 for Cs, 1.22 for Fe and −1.30 for Se. A line's dipole needn't follow from the mean Born charges, since their principal values run from 0.47 to 2.52 for Fe and from −2.12 to −0.08 for Se."]}, "run_times": {"this_property": ["r²SCAN+rVV10 finite-difference Γ-point phonons with their ground state (24 atoms, 32 k-points, spin-polarised): 5.9 min on 16 vCPUs (AMD EPYC).", "r²SCAN+rVV10 single point with Berry-phase polarisation, 23 runs (24 atoms, 105 k-points, spin-polarised): 56 s to 6.0 min each on 16 vCPUs, summing to 75 min.", "HSE06 single point (24 atoms, 12 k-points, spin-polarised): 49 s on 16 vCPUs (AMD EPYC).", "HSE06 DFPT permittivity and Born charges with their ground state (24 atoms, 12 k-points, further k-points of its own for the field's response, spin-polarised): 26 min on 32 vCPUs (Intel Xeon).", "Together these used 36 vCPU-hours."]}}